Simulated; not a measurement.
{"title": "A matched pair for the selective deposition of HfO₂: HfCp₂Cl₂, with SiMe₃(NMe₂) as the inhibitor, on Cu(111) and on SiO₂", "precursor": "HfCp₂Cl₂ [dichlorobis(cyclopentadienyl)hafnium]", "inhibitor": "SiMe₃(NMe₂) [(dimethylamino)trimethylsilane]", "co-reactant": "H₂O [water]", "series": ["Selective deposition: each precursor, after SiMe₃(NMe₂) [(dimethylamino)trimethylsilane], on two surfaces. The first is bare Cu(111), and the second is amorphous SiO₂ with 4.1 OH per nm²", "Selective deposition: HfCp₂Cl₂ [dichlorobis(cyclopentadienyl)hafnium], after each inhibitor, on two surfaces. The first is bare Cu(111), and the second is amorphous SiO₂ with 4.1 OH per nm²"], "method": "Plane-wave PAW DFT, on periodic slabs. Learned potentials quenched any glass and proposed the poses and paths, and r²SCAN+rVV10 refined the lowest, so it gives the structures, bond lengths and charges. The other functionals' energies are single points on those structures, with hybrids only where the slab has a gap. A lower pose or path may exist, and only a few sorts of first reaction were searched. On a layer those were up to three sorts at what is left of the surface, and one attack on the inhibitor.", "known_errors": "Such calculations failed our test of whether they predict a measured selectivity. A kinetic rule, which we fixed beforehand, turned their energies into a call of growth on one surface, on the other, or with no selectivity. It was right for 22 of 50 published cases (44%), where always saying “no selectivity” is right for 25. Of the 25 selective cases it got 6 and had 3 backwards, and it called 9 of the other 25 selective. Where all the functionals agreed it was right for 19 of 38. On 24 further cases it got 11, as does that same guess. This tests the slabs, the energies and that rule together, and says nothing of any one energy's accuracy. The simpler comparisons of rates that are given here weren't tested themselves, and neither they nor the methods' agreement should be read as a forecast of whether or where a film grows. Each surface is one small, ideal patch, which is taken to stay as it is. A rate is that of the most reactive site that was found, however scarce, so a face with few such sites can seem as reactive as one with many. Steps, grain boundaries, dirt, later reactions, the precursor's decomposition in the gas and the growth of nuclei are left out, so a ratio of first steps' rates isn't a film's selectivity. This method's transition states missed our check against measurements: r²SCAN+rVV10 put 18 of 19, mostly of small molecules on silicon and metals, lower against the gas than experiments do, and was off by 0.38 eV on average (76% of their mean size, or 3.7 decades in a rate at 250 °C), and rev-vdW-DF2 by 0.30 eV (59%). A second check judged r²SCAN+rVV10's mean errors by pass marks that we fixed beforehand. Its measurements are mostly of small molecules, and its desorptions mostly of weakly bound ones, near 200 K. The 55 free-energy barriers to desorption from metals were 22% off, mostly too high, which passes, but is no better than guessing one value for all (rev-vdW-DF2 was 30% off, mostly too low, and misses). Without Au and Ag r²SCAN+rVV10's error is 32%, which would miss. The 31 on bare oxides and graphite were 18% off, which passes (rev-vdW-DF2 was 29% off, and misses). The 20 prefactors of desorption were 1.5 decades off, mostly too high, which only just passes, but is no better than guessing one value for all. The 16 free-energy barriers to a first reaction on metals were 26% off, mostly too low, which misses (rev-vdW-DF2 was 26% off, mostly too low, and misses). The 14 free-energy barriers to a layer's decomposition on metals were 51% off, mostly too high, which misses, and is no better than guessing one value for all (rev-vdW-DF2 was 50% off, and misses). The worst was four times too high, in a perfect layer that left its fragments no free site, and 3 more layers gave no value. The 10 chances that a precursor reacts at a collision were 4.2 decades off, too high in 8, which misses, and is no better than guessing one value for all (rev-vdW-DF2 was 4.0 decades off, too high in 8, and misses). About half of those references are our estimates from the dose that saturates a face, whereas the calculation is for its best site. The 12 chances that H₂ or CH₄ reacts at a collision with a metal were 1.6 decades off, too high in 12, which passes (rev-vdW-DF2 was 1.0 decades off, too high in 10, and passes). The 43 full layers' densities were 27% off, which misses. On metals the outcome was right for 42 of 43 molecules that react on heating, and 18 of 27 that leave whole, which misses. Another 5 of its slowest cases hadn't ended. No rate was checked for a precursor of Mo, Ru or Hf, on a native oxide, or for any precursor on a layer. The SiO₂ slab isn't in its lowest form. The values here count from the slab as it was prepared, unless they say otherwise.", "definitions": "Energies are electronic ones, in eV, with no zero-point term. A binding energy, a top and a reaction energy count from the surface and the molecule apart, and are negative where they lie lower. A reaction's top is its highest saddle, or what stands in for one, and its products may lie higher still. Its barrier is that top above the whole molecule's bound state, as it's given. No barrier was searched between that state and the gas or a path's start, so the desorption barrier is taken as the binding's size. A reaction's values are those of the site where its path was followed, and its product may lie lower at another. A table of the fastest reaction's rates takes each method's own fastest at each temperature. But on a layer each reaction's way in from the gas was followed too, and gives the top where it's the harder step. A layer's loss counts from the intact layer, with any co-reactant apart. It's that of one of the better-held molecules, so a weaker one may go sooner, and the last ones later. A method that has no value for it is given r²SCAN+rVV10's in the fates. Those and the uptakes are a freshly dosed layer's, before any co-reactant. A star marks what is bound to the surface, and ·H a molecule or ligand that has taken up a hydrogen.", "rates": {"about": "Rates are by transition-state theory, from each named method's energies on r²SCAN+rVV10's structures, with a value for each temperature. The spread is the range of the methods' logarithms. rev-vdW-DF2 and optB88-vdW are close kin, so their agreement shows little. Gases are ideal, with their translation, rigid rotation, symmetry number and spin. Calculated vibrations are r²SCAN+rVV10's harmonic ones, of the whole molecule and of the surface's light atoms that it engages. A small imaginary one counts as real, and any under 50 cm⁻¹ is raised to that. Estimated vibrations come from a rule of ours, which turns a gas's rigid motions into soft vibrations and is fitted to calculated ones, so their prefactors are only typical ones. On 919 calculated states, most of them outside that fit, it misses the free energy's thermal part by 12% on average (about 13-fold in a rate at 280 °C), and by far more with bulky ligands, so it's shifted to match a like calculated state where there is one. For a bulky precursor that is bonded or reacting on an insulator's layer, that shift instead comes from fits of ours to how tightly its structure is held, made on about 4,000 calculated states. With each face left out in turn, they miss those states' thermal part by 5% on average (about threefold in a rate at 250 °C). They're less sure in the most crowded states, and at a top that is no saddle. Every site is taken to cover 0.2 nm², to match the calculated one, to ignore its neighbours and to trap each molecule that strikes it while it's empty. Desorption follows from that by detailed balance. “At once” marks a constant over kT/h, about 10¹³ s⁻¹, where this theory fails and no spread is given. A reaction's rate is how fast an unreacted site is converted for good, if that were its only reaction. A product can fall back until its by-product leaves, or until a further step uses it up, which is assumed to take a second. Only the time that a site spends unreacted is counted, so a rate can exceed that step's. A layer's group that leaves as a molecule counts as lost only once it's in the gas. An H atom that splits off an arriving molecule on a metal is assumed not to return. The rate includes the wait for a molecule, so it can't exceed the collisions, and methods that all reach that limit may still differ on the barrier. Tunnelling, other conformers and a weakly bound molecule's free gliding are left out, so the spread isn't the whole error. These are single steps on an ideal face, and not rates of growth.", "celsius": [150, 250, 350], "pressures_Pa": {"precursor": 10, "inhibitor": 100, "co-reactant": 100}}, "surfaces": {"Cu(111)": {"is": "bare Cu(111)", "work_function_eV": {"r²SCAN+rVV10": 4.93}}, "SiO₂": {"is": "amorphous SiO₂ with 4.1 OH per nm²", "note": "This is one patch of 1.5 nm² of one glass, whose sites differ from each other and from other patches'. It has strained small rings, and hollows about 5 Å deep.", "its_form_here": "These are the values of another form of the surface, 0.02 eV below the prepared one in r²SCAN+rVV10, to which it relaxed once a molecule was taken off.", "slab's_band_edges_from_the_vacuum_eV": {"r²SCAN+rVV10": {"highest_filled": -7.93, "lowest_empty": -1.73}, "HSE06-D3(BJ)": {"highest_filled": -8.87, "lowest_empty": -1.55}}}}, "precursor_on_the_clean_surfaces": {"Cu(111)": {"cell": "0.88 nm², 64 atoms before the gas, 4×4 k-points and 510 eV", "whole_molecule": {"held_by": "1 bond between its Cl and the face's Cu", "shortest_distances_Å": {"its Cl to the face's Cu": 2.51}, "bader_charge_of_the_bound_molecule_e": -0.02, "binding_energy_eV": {"r²SCAN+rVV10": -1.0, "rev-vdW-DF2": -0.75, "optB88-vdW": -0.94, "spread": "0.25 eV (25%)"}, "vibrations": "calculated", "desorption": {"log10_prefactor_per_second_at_250_C": 17.2, "log10_rate_constant_per_second": {"r²SCAN+rVV10": [6.4, 8.5, 9.9], "rev-vdW-DF2": [9.3, 10.9, 11.9], "optB88-vdW": [7.2, 9.1, 10.4], "spread": [2.9, 2.4, 2.0]}}}, "fastest_reaction_by_r²SCAN+rVV10_at_250_C": {"equation": "HfCp₂Cl₂ → C₁₀H₉Cl₂Hf* + H*, by C–H scission", "doubts": ["Some of these results are doubtful; see the notes after them."], "sort": "scission of one of its C–H bonds", "lengths_at_its_top_Å": {"C–H, parting": 1.64}, "bader_charge_of_the_gas's_atoms_at_its_end_e": -0.86, "barrier_eV": {"r²SCAN+rVV10": 1.09, "rev-vdW-DF2": 1.4, "optB88-vdW": 1.6, "spread": "0.51 eV (47%)"}, "top_eV": {"r²SCAN+rVV10": 0.1, "rev-vdW-DF2": 0.65, "optB88-vdW": 0.67, "spread": "0.57 eV (570%)"}, "reaction_energy_eV": {"r²SCAN+rVV10": -0.9, "rev-vdW-DF2": -0.19, "optB88-vdW": -0.17, "spread": "0.73 eV (81%)"}, "vibrations": "calculated", "log10_prefactor_per_second_at_250_C": 12.1, "notes_on_the_results": {"doubts": ["By r²SCAN+rVV10 at 250 °C its H could return within a second, so its rate holds only if that H is carried off."]}}, "log10_rate_of_the_fastest_reaction_per_site_per_second": {"r²SCAN+rVV10": [1.0, -1.3, -1.3], "rev-vdW-DF2": [-6.1, -6.7, -5.8], "optB88-vdW": [-5.1, -6.6, -5.9], "spread": [7.1, 5.4, 4.6]}, "other_reactions": [{"equation": "HfCp₂Cl₂ → Hf(C₅H₅)₂Cl* + Cl*", "r²SCAN+rVV10": {"top_eV": -0.71, "reaction_energy_eV": -0.88}, "notes_on_the_results": {"doubts": ["At 250 °C its product mostly falls back."]}}, {"equation": "HfCp₂Cl₂ → Hf(C₅H₅)Cl₂* + C₅H₅*", "doubts": ["Some of these results are doubtful; see the notes after them."], "r²SCAN+rVV10": {"top_eV": -0.19, "reaction_energy_eV": -1.23}, "notes_on_the_results": {"doubts": ["At 250 °C its product mostly falls back.", "A stretch of its way has no located saddle, and a higher one may lie there.", "One of its bonds parts where no saddle was located, so its saddle is that of another stage.", "On its path the molecule comes near its periodic image, so the values include that contact."]}}]}, "SiO₂": {"cell": "1.45 nm², 101 atoms before the gas, 1×1 k-points and 540 eV", "whole_molecule": {"held_by": "1 hydrogen bond between its Cl and the face's H", "shortest_distances_Å": {"its Cl to the face's H": 2.09}, "bader_charge_of_the_bound_molecule_e": 0.07, "binding_energy_eV": {"r²SCAN+rVV10": -1.31, "rev-vdW-DF2": -1.22, "optB88-vdW": -1.56, "HSE06-D3(BJ)": -1.51, "ωB97M-V": -1.39, "spread": "0.34 eV (26%)"}, "vibrations": "calculated", "desorption": {"log10_prefactor_per_second_at_250_C": 18.4, "log10_rate_constant_per_second": {"r²SCAN+rVV10": [4.0, 6.7, 8.6], "rev-vdW-DF2": [5.1, 7.6, 9.3], "optB88-vdW": [1.0, 4.3, 6.6], "HSE06-D3(BJ)": [1.6, 4.8, 7.0], "ωB97M-V": [3.0, 6.0, 7.9], "spread": [4.1, 3.3, 2.7]}}}, "fastest_reaction_by_r²SCAN+rVV10_at_250_C": {"equation": "O–H* + HfCp₂Cl₂ → O–Hf(C₅H₅)₂Cl* + HCl", "sort": "exchange of its Cl with the face's O–H", "lengths_at_its_top_Å": {"O–H, parting": 1.08, "H–Cl, forming": 1.72, "Hf–O, forming": 2.19}, "barrier_eV": {"r²SCAN+rVV10": 0.87, "rev-vdW-DF2": 0.93, "optB88-vdW": 1.03, "HSE06-D3(BJ)": 1.04, "ωB97M-V": 0.96, "spread": "0.17 eV (20%)"}, "top_eV": {"r²SCAN+rVV10": -0.45, "rev-vdW-DF2": -0.29, "optB88-vdW": -0.53, "HSE06-D3(BJ)": -0.47, "ωB97M-V": -0.43, "spread": "0.24 eV (53%)"}, "reaction_energy_with_the_by_product_in_the_gas_eV": {"r²SCAN+rVV10": -0.23, "rev-vdW-DF2": -0.16, "optB88-vdW": -0.34, "HSE06-D3(BJ)": -0.26, "ωB97M-V": -0.26, "spread": "0.18 eV (78%)"}, "desorption_barrier_of_the_by_product_eV": {"r²SCAN+rVV10": 0.3, "rev-vdW-DF2": 0.26, "optB88-vdW": 0.33, "HSE06-D3(BJ)": 0.27, "ωB97M-V": 0.26, "spread": "0.07 eV (23%)"}, "vibrations": "calculated", "log10_prefactor_per_second_at_250_C": 11.3, "notes_on_the_results": {"doubts": ["A path with a saddle 0.41 eV lower was passed over, for its poorer product or its other stages."]}}, "log10_rate_of_the_fastest_reaction_per_site_per_second": {"r²SCAN+rVV10": [1.7, 1.1, 0.4], "rev-vdW-DF2": [0.2, -0.4, -0.9], "optB88-vdW": [0.0, 1.7, 1.1], "HSE06-D3(BJ)": [-0.2, 1.2, 0.5], "ωB97M-V": [0.8, 0.9, 0.3], "spread": [1.9, 2.1, 2.0]}, "other_reactions": [{"equation": "O–H* + HfCp₂Cl₂ → O–Hf(C₅H₅)Cl₂* + CpH", "r²SCAN+rVV10": {"top_eV": 0.07, "reaction_energy_with_the_by_product_in_the_gas_eV": -0.76}, "notes_on_the_results": {"doubts": ["A neighbouring proton served, and at the path's end its group hasn't got the reacting group's own in return."]}}]}}, "inhibitor_on_the_clean_surfaces": {"Cu(111)": {"cell": "0.88 nm², 64 atoms before the gas, 4×4 k-points and 510 eV", "whole_molecule": {"held_by": "no bond or hydrogen bond, going by distances", "shortest_distances_Å": {"its N to the face's Cu": 2.36}, "its_most_stretched_bond": "Si–N, by 4%", "bader_charge_of_the_bound_molecule_e": 0.0, "binding_energy_eV": {"r²SCAN+rVV10": -0.93, "rev-vdW-DF2": -0.66, "optB88-vdW": -0.81, "spread": "0.27 eV (29%)"}, "vibrations": "calculated", "desorption": {"log10_prefactor_per_second_at_250_C": 18.0, "log10_rate_constant_per_second": {"r²SCAN+rVV10": [7.8, 9.7, 11.0], "rev-vdW-DF2": [11.0, 12.4, "at once"], "optB88-vdW": [9.2, 10.9, 12.0], "spread": [3.2, 2.7, null]}}}, "fastest_reaction_by_r²SCAN+rVV10_at_250_C": {"equation": "SiMe₃(NMe₂) → C₅H₁₄NSi* + H*, by C–H scission", "doubts": ["Some of these results are doubtful; see the notes after them."], "sort": "scission of one of its C–H bonds", "lengths_at_its_top_Å": {"C–H, parting": 2.1}, "bader_charge_of_the_gas's_atoms_at_its_end_e": -0.26, "barrier_eV": {"r²SCAN+rVV10": 0.96, "rev-vdW-DF2": 0.87, "optB88-vdW": 0.94, "spread": "0.09 eV (9%)"}, "top_eV": {"r²SCAN+rVV10": 0.03, "rev-vdW-DF2": 0.21, "optB88-vdW": 0.13, "spread": "0.18 eV"}, "reaction_energy_eV": {"r²SCAN+rVV10": -0.37, "rev-vdW-DF2": -0.09, "optB88-vdW": -0.17, "spread": "0.28 eV (76%)"}, "vibrations": "calculated", "log10_prefactor_per_second_at_250_C": 13.2, "notes_on_the_results": {"doubts": ["By r²SCAN+rVV10 at 250 °C its H could return within a second, so its rate holds only if that H is carried off."]}}, "log10_rate_of_the_fastest_reaction_per_site_per_second": {"r²SCAN+rVV10": [0.8, 0.7, 0.7], "rev-vdW-DF2": [-1.3, -1.0, -0.8], "optB88-vdW": [-0.3, -0.2, -0.1], "spread": [2.1, 1.7, 1.5]}, "other_reactions": [{"equation": "SiMe₃(NMe₂) → SiMe₃* + NMe₂*", "r²SCAN+rVV10": {"top_eV": 0.87, "reaction_energy_eV": -0.45}}]}, "SiO₂": {"cell": "1.45 nm², 101 atoms before the gas, 1×1 k-points and 540 eV", "whole_molecule": {"held_by": "1 hydrogen bond between its N and the face's H", "shortest_distances_Å": {"its N to the face's H": 1.61}, "its_most_stretched_bond": "Si–N, by 3%", "bader_charge_of_the_bound_molecule_e": 0.12, "binding_energy_eV": {"r²SCAN+rVV10": -1.08, "rev-vdW-DF2": -1.06, "optB88-vdW": -1.3, "HSE06-D3(BJ)": -1.18, "ωB97M-V": -1.06, "spread": "0.24 eV (22%)"}, "vibrations": "calculated", "desorption": {"log10_prefactor_per_second_at_250_C": 18.4, "log10_rate_constant_per_second": {"r²SCAN+rVV10": [6.5, 8.8, 10.3], "rev-vdW-DF2": [6.8, 9.0, 10.5], "optB88-vdW": [4.0, 6.7, 8.6], "HSE06-D3(BJ)": [5.4, 7.9, 9.6], "ωB97M-V": [6.9, 9.1, 10.6], "spread": [2.9, 2.4, 2.0]}}}, "fastest_reaction_by_r²SCAN+rVV10_at_250_C": {"equation": "O–H* + SiMe₃(NMe₂) → O–SiMe₃* + HNMe₂", "doubts": ["Some of these results are doubtful; see the notes after them."], "sort": "exchange of its NMe₂ with the face's O–H", "lengths_at_its_top_Å": {"O–H, parting": 2.16, "H–N, forming": 1.02, "Si–O, forming": 1.93}, "barrier_eV": {"r²SCAN+rVV10": 0.45, "rev-vdW-DF2": 0.48, "optB88-vdW": 0.43, "HSE06-D3(BJ)": 0.54, "ωB97M-V": 0.38, "spread": "0.16 eV (36%)"}, "top_eV": {"r²SCAN+rVV10": -0.64, "rev-vdW-DF2": -0.59, "optB88-vdW": -0.87, "HSE06-D3(BJ)": -0.64, "ωB97M-V": -0.68, "spread": "0.28 eV (44%)"}, "reaction_energy_with_the_by_product_in_the_gas_eV": {"r²SCAN+rVV10": -0.99, "rev-vdW-DF2": -0.92, "optB88-vdW": -1.02, "HSE06-D3(BJ)": -1.01, "ωB97M-V": -1.0, "spread": "0.10 eV (10%)"}, "desorption_barrier_of_the_by_product_eV": {"r²SCAN+rVV10": 0.51, "rev-vdW-DF2": 0.47, "optB88-vdW": 0.66, "HSE06-D3(BJ)": 0.54, "ωB97M-V": 0.54, "spread": "0.19 eV (37%)"}, "vibrations": "calculated", "log10_prefactor_per_second_at_250_C": 12.1, "notes_on_the_results": {"doubts": ["An approximate top stands in for its transition state, so its rate is rough.", "Its top is a saddle that a separate search of ours found, and wasn't converged again here."]}}, "log10_rate_of_the_fastest_reaction_per_site_per_second": {"r²SCAN+rVV10": [4.4, 3.3, 2.6], "rev-vdW-DF2": [3.8, 2.8, 2.2], "optB88-vdW": [5.2, 5.1, 4.4], "HSE06-D3(BJ)": [4.1, 3.3, 2.6], "ωB97M-V": [4.8, 3.7, 2.9], "spread": [1.4, 2.3, 2.2]}}}, "inhibitor_layers": {"Cu(111)": {"form": "a layer of SiC₅H₁₄N from SiMe₃(NMe₂), held by C–Cu bonds (SiMe₃(NMe₂) → SiC₅H₁₄N* + ½ H₂)", "height_Å": 6.2, "bonds_to_the_face": {"C–Cu": {"for_each_molecule": 1.5, "mean_Å": 2.17}, "N–Cu": {"for_each_molecule": 0.2, "mean_Å": 2.19}}, "share_of_the_face_hidden_from_above": 0.98, "widest_opening_from_above_Å": 0.5, "widest_opening_with_one_missing_Å": 5.2, "energy_of_adding_the_first_eV": {"r²SCAN+rVV10": -0.1, "rev-vdW-DF2": 0.21, "optB88-vdW": 0.15, "spread": "0.31 eV (310%)"}, "notes_on_the_results": {"doubts": ["By r²SCAN+rVV10 this form wouldn't be taken up in 100 s at 100 Pa and then stay for a second, between 100 and 300 °C, so the layer may not form.", "At 200 °C, with the inhibitor at 100 Pa and what it gives off at 0.1 Pa, this layer's free energy is about 2.2 eV a cell above that of the clean face, by r²SCAN+rVV10 and a lone molecule's thermal terms. So it would fill only with more of the inhibitor, or less of that gas."]}}, "SiO₂": {"form": "a layer of SiC₃H₉ from SiMe₃(NMe₂), held by Si–O bonds, in place of some of the face's H (SiMe₃(NMe₂) + H* → SiC₃H₉* + C₂H₇N)", "molecules_in_the_cell": 4, "molecules_per_nm2": 2.8, "height_Å": 3.1, "bonds_to_the_face": {"Si–O": {"for_each_molecule": 1.0, "mean_Å": 1.67}}, "share_of_the_face_hidden_from_above": 0.79, "widest_opening_from_above_Å": 3.2, "widest_opening_with_one_missing_Å": 5.1, "face's_protons_left_in_the_cell": {"O–H": 2}, "energy_of_adding_the_first_eV": {"r²SCAN+rVV10": -1.06, "rev-vdW-DF2": -0.97, "optB88-vdW": -1.11, "HSE06-D3(BJ)": -1.12, "ωB97M-V": -1.06, "spread": "0.15 eV (14%)"}, "loss_by_heat": {"equation": "C₃H₉OSi* + H* → C₃H₁₀OSi", "doubts": ["Some of these results are doubtful; see the notes after them."], "top_eV": {"r²SCAN+rVV10": 1.49, "rev-vdW-DF2": 1.39, "optB88-vdW": 1.46, "HSE06-D3(BJ)": 1.59, "ωB97M-V": 1.52, "spread": "0.20 eV (13%)"}, "reaction_energy_with_the_by_product_in_the_gas_eV": {"r²SCAN+rVV10": 2.16, "rev-vdW-DF2": 1.95, "optB88-vdW": 2.21, "HSE06-D3(BJ)": 2.31, "ωB97M-V": 2.17, "spread": "0.36 eV (17%)"}, "vibrations": "calculated and estimated", "log10_rate_per_molecule_per_second": {"r²SCAN+rVV10": [-5.6, -1.4, 1.1], "rev-vdW-DF2": [-3.7, -0.4, 1.9], "optB88-vdW": [-6.0, -1.5, 1.2], "HSE06-D3(BJ)": [-7.2, -2.5, 0.2], "ωB97M-V": [-5.7, -1.7, 0.8], "spread": [3.5, 2.1, 1.7]}, "notes_on_the_results": {"doubts": ["Its top has no imaginary vibration among the atoms that were moved, so it's very flat, or needs more of the face to move.", "A path with a saddle 0.28 eV lower was passed over, for its poorer product or its other stages.", "The step C₃H₉OSi* + H* → C₃H₁₀OSi uses up a cell's 2 remaining acidic H, so by itself it can take at most 2 of its 4 molecules, and only thins the layer.", "The layer is crowded, in that its weakest molecule gains 0.4 eV less than a lone one in r²SCAN+rVV10. Any one molecule's loss can relieve that, so a fast loss may only thin the layer."]}}, "loss_by_H₂O": {"equation": "C₃H₉Si* + H₂O → C₃H₁₀OSi + H*", "doubts": ["Some of these results are doubtful; see the notes after them."], "top_eV": {"rev-vdW-DF2": 1.15, "HSE06-D3(BJ)": 1.27, "ωB97M-V": 1.22}, "reaction_energy_with_the_by_product_in_the_gas_eV": {"rev-vdW-DF2": 0.29, "optB88-vdW": 0.51, "HSE06-D3(BJ)": 0.46, "ωB97M-V": 0.45}, "vibrations": "calculated", "log10_rate_per_molecule_per_second": {"rev-vdW-DF2": [-12.5, -9.8], "HSE06-D3(BJ)": [-14.0, -11.0, -9.0], "ωB97M-V": [-13.4, -10.5, -8.6]}, "notes_on_the_results": {"doubts": ["The layer is crowded, in that its weakest molecule gains 0.4 eV less than a lone one in r²SCAN+rVV10. Any one molecule's loss can relieve that, so a fast loss may only thin the layer."]}}}}, "precursor_on_a_full_layer": {"Cu(111)": "It wasn't calculated, since this layer isn't shown to stay at any of these temperatures, by any of the methods.", "SiO₂": {"note": "These take the layer as given, though r²SCAN+rVV10 doesn't show it to stay at 350 °C.", "cell": "1.45 nm², with 149 atoms in the slab and its layer, 1×1 k-points and a cutoff of 540 eV", "whole_molecule": {"held_by": "no bond or hydrogen bond, going by distances", "shortest_distances_Å": {"its Cl to an inhibitor's H": 2.82}, "height_of_its_Hf_above_the_undisturbed_layer's_highest_heavy_atom_Å": 2.1, "bader_charge_of_the_bound_molecule_e": 0.01, "binding_energy_eV": {"r²SCAN+rVV10": -0.63, "rev-vdW-DF2": -0.55, "optB88-vdW": -0.85, "HSE06-D3(BJ)": -0.73, "ωB97M-V": -0.76, "spread": "0.30 eV (48%)"}, "vibrations": "estimated", "desorption": {"log10_prefactor_per_second_at_250_C": 17.6, "log10_rate_constant_per_second": {"r²SCAN+rVV10": [11.5, 12.7, "at once"], "rev-vdW-DF2": [12.4, "at once", "at once"], "optB88-vdW": [8.9, 10.6, 11.7], "HSE06-D3(BJ)": [10.3, 11.7, 12.7], "ωB97M-V": [9.9, 11.4, 12.4], "spread": [3.5, null, null]}}}, "fastest_reaction_by_r²SCAN+rVV10_at_250_C": {"equation": "O–[C₃H₉Si]* + HfCp₂Cl₂ → O–Hf(C₅H₅)₂Cl* + [C₃H₉Si]Cl, where the inhibitor's group is in square brackets", "doubts": ["Its way in between the inhibitors wasn't followed all the way from the gas, and may have a higher point."], "sort": "an attack across the Si–O bond that anchors the inhibitor", "lengths_at_its_top_Å": {"Si–O, parting": 2.28, "Si–Cl, forming": 2.54, "Hf–O, forming": 2.29}, "barrier_eV": {"r²SCAN+rVV10": 2.77, "rev-vdW-DF2": 2.85, "optB88-vdW": 2.72, "HSE06-D3(BJ)": 2.92, "ωB97M-V": 2.54, "spread": "0.38 eV (14%)"}, "top_eV": {"r²SCAN+rVV10": 2.14, "rev-vdW-DF2": 2.29, "optB88-vdW": 1.87, "HSE06-D3(BJ)": 2.19, "ωB97M-V": 1.78, "spread": "0.51 eV (24%)"}, "reaction_energy_with_the_by_product_in_the_gas_eV": {"r²SCAN+rVV10": 0.32, "rev-vdW-DF2": 0.44, "optB88-vdW": 0.34, "HSE06-D3(BJ)": 0.35, "ωB97M-V": 0.21, "spread": "0.23 eV (72%)"}, "desorption_barrier_of_the_by_product_eV": "The products lie under 0.1 eV higher apart than where the path ended, which may be a strained state.", "vibrations": "estimated", "log10_prefactor_per_second_at_250_C": 10.9}, "log10_rate_of_the_fastest_reaction_per_site_per_second": {"r²SCAN+rVV10": [-29.2, -24.2, -20.8], "rev-vdW-DF2": [-31.0, -25.7, -22.0], "optB88-vdW": [-26.0, -21.6, -18.6], "HSE06-D3(BJ)": [-29.7, -24.6, -21.1], "ωB97M-V": [-24.9, -20.7, -17.8], "spread": [6.1, 5.0, 4.2]}, "other_reactions": [{"equation": "O–H* + HfCp₂Cl₂ → O–Hf(C₅H₅)₂Cl* + HCl", "doubts": ["Its way in between the inhibitors wasn't followed all the way from the gas, and may have a higher point."], "r²SCAN+rVV10": {"top_eV": 2.55, "reaction_energy_with_the_by_product_in_the_gas_eV": 2.18}}, {"equation": "O–H* + HfCp₂Cl₂ → O–Hf(C₅H₅)Cl₂* + CpH", "doubts": ["Its way in between the inhibitors wasn't followed all the way from the gas, and may have a higher point."], "r²SCAN+rVV10": {"top_eV": 3.33, "reaction_energy_with_the_by_product_in_the_gas_eV": 0.85}}]}}, "precursor_on_a_layer_with_one_molecule_missing": {"Cu(111)": "It wasn't calculated, since this layer isn't shown to stay at any of these temperatures, by any of the methods.", "SiO₂": {"note": "These take the layer as given, though r²SCAN+rVV10 doesn't show it to stay at 350 °C.", "cell": "1.45 nm², with 137 atoms in the slab and its layer, 1×1 k-points and a cutoff of 540 eV", "whole_molecule": {"held_by": "no bond or hydrogen bond, going by distances", "shortest_distances_Å": {"its H to the face's O": 2.35}, "height_of_its_Hf_above_the_undisturbed_layer's_highest_heavy_atom_Å": 1.0, "bader_charge_of_the_bound_molecule_e": 0.01, "binding_energy_eV": {"r²SCAN+rVV10": -0.85, "rev-vdW-DF2": -0.76, "optB88-vdW": -1.11, "HSE06-D3(BJ)": -0.95, "ωB97M-V": -0.99, "spread": "0.35 eV (41%)"}, "vibrations": "estimated", "desorption": {"log10_prefactor_per_second_at_250_C": 17.6, "log10_rate_constant_per_second": {"r²SCAN+rVV10": [8.9, 10.6, 11.7], "rev-vdW-DF2": [9.9, 11.4, 12.4], "optB88-vdW": [5.7, 8.0, 9.6], "HSE06-D3(BJ)": [7.6, 9.6, 10.8], "ωB97M-V": [7.2, 9.2, 10.6], "spread": [4.2, 3.4, 2.8]}}}, "fastest_reaction_by_r²SCAN+rVV10_at_250_C": {"equation": "O–H* + HfCp₂Cl₂ → O–Hf(C₅H₅)₂Cl* + HCl", "sort": "exchange of its Cl with the face's O–H", "lengths_at_its_top_Å": {"O–H, parting": 1.28, "H–Cl, forming": 1.5, "Hf–O, forming": 2.2}, "barrier_eV": {"r²SCAN+rVV10": 1.53, "rev-vdW-DF2": 1.56, "optB88-vdW": 1.54, "HSE06-D3(BJ)": 1.63, "ωB97M-V": 1.56, "spread": "0.10 eV (7%)"}, "top_eV": {"r²SCAN+rVV10": 0.69, "rev-vdW-DF2": 0.8, "optB88-vdW": 0.42, "HSE06-D3(BJ)": 0.68, "ωB97M-V": 0.57, "spread": "0.38 eV (55%)"}, "reaction_energy_with_the_by_product_in_the_gas_eV": {"r²SCAN+rVV10": 1.01, "rev-vdW-DF2": 1.04, "optB88-vdW": 0.74, "HSE06-D3(BJ)": 0.95, "ωB97M-V": 0.82, "spread": "0.30 eV (30%)"}, "desorption_barrier_of_the_by_product_eV": {"r²SCAN+rVV10": 0.38, "rev-vdW-DF2": 0.31, "optB88-vdW": 0.41, "HSE06-D3(BJ)": 0.34, "ωB97M-V": 0.38, "spread": "0.10 eV (26%)"}, "vibrations": "calculated and estimated", "log10_prefactor_per_second_at_250_C": 11.7}, "log10_rate_of_the_fastest_reaction_per_site_per_second": {"r²SCAN+rVV10": [-10.5, -8.6, -7.4], "rev-vdW-DF2": [-11.3, -9.5, -8.2], "optB88-vdW": [-7.2, -6.0, -5.3], "HSE06-D3(BJ)": [-9.9, -8.3, -7.3], "ωB97M-V": [-8.6, -7.3, -6.4], "spread": [4.1, 3.5, 2.9]}, "other_reactions": [{"equation": "O–H* + HfCp₂Cl₂ → O–Hf(C₅H₅)Cl₂* + CpH", "doubts": ["Some of these results are doubtful; see the notes after them."], "r²SCAN+rVV10": {"top_eV": 1.2, "reaction_energy_with_the_by_product_in_the_gas_eV": -0.17}, "notes_on_the_results": {"doubts": ["Its product is a lower form that another search met, perhaps at another place, and no path to that form was searched."]}}, {"equation": "O–[C₃H₉Si]* + HfCp₂Cl₂ → O–Hf(C₅H₅)₂Cl* + [C₃H₉Si]Cl, where the inhibitor's group is in square brackets", "doubts": ["Its way in between the inhibitors wasn't followed all the way from the gas, and may have a higher point."], "r²SCAN+rVV10": {"top_eV": 2.34, "reaction_energy_with_the_by_product_in_the_gas_eV": -0.16}}]}}, "comparison": {"about": "These are calculated steps on ideal slabs, and no forecast of whether or where a film grows, even where the methods agree. A rule that we built on such steps called 22 of 50 published cases of selective deposition rightly (44%), where always saying “no selectivity” gets 25. What follows comes from the same states as the rates above. The precursor's uptake is how often an empty site gains it for at least a second. Where the bound molecule stays that long, every collision is assumed to count, less any that a calculated saddle before that state turns back. Otherwise it's the collisions times the chance of its likeliest reaction that leaves its central atom there. It has a range where a product can fall back or carry that atom off, or where the whole molecule, if it ignored its neighbours, would fill most sites but leaves within a second, as the further step that uses that state up takes a second or no time. Where r²SCAN+rVV10 has a by-product leave within that second, its calculated exit is the further step, and gives no range. By our own criterion the inhibitor stays where a lone molecule takes the layer's form within 100 s at 100 Pa, and then can't return to the gas within a second. A form that loses an H to a metal, or an acidic one to a bare metallic nitride's N or a metal's adsorbed O (whose hop to the metal is assumed), stays instead unless it's over 0.2 eV uphill in free energy, with that H adsorbed or gone as H₂ at 0.1 Pa, and always where we lack the H's energy. The layer is then taken to be complete, unless heat removes one of its molecules, or takes one over the top of a scission on a metal (other than a β hydrogen's), within a second, which may only thin it, and the precursor then has no rate. Nor has it where a form that wouldn't last crosses such a top, or loses one of two fragments other than H, sooner than it returns to the gas. Otherwise, where no form stays the surface is taken to be clean, though a few molecules may still break there, and where only another form does, whose layer wasn't calculated, the precursor has no rate. A layer is full by our own cut-off on what a further molecule gains, and a missing molecule's site is as it was before the inhibitor came. Further bonds, cross-links and reactions of a molecule's leftover ligands are left out, and only a few sorts of loss were searched. A form that has given off a by-product is assumed not to return, though on a hydroxylated oxide it might, by taking a neighbouring OH's proton.", "the_inhibitor's_fate": {"Cu(111)": {"r²SCAN+rVV10": ["doesn't stay", "doesn't stay", "doesn't stay"], "rev-vdW-DF2": ["doesn't stay", "doesn't stay", "doesn't stay"], "optB88-vdW": ["doesn't stay", "doesn't stay", "doesn't stay"]}, "SiO₂": {"r²SCAN+rVV10": ["stays", "stays", "is thinned by heat"], "rev-vdW-DF2": ["stays", "stays", "is thinned by heat"], "optB88-vdW": ["stays", "stays", "is thinned by heat"], "HSE06-D3(BJ)": ["stays", "stays", "is thinned by heat"], "ωB97M-V": ["stays", "stays", "is thinned by heat"]}}, "log10_of_the_precursor's_uptake_on_Cu(111)_over_that_on_SiO₂": {"without the inhibitor": {"r²SCAN+rVV10": ["-3.1 to 2.0", "-2.4 to 3.0", "-1.7 to 3.4"], "rev-vdW-DF2": ["-6.3 to 0.6", "-6.2 to 0.8", "-4.9 to 1.0"], "optB88-vdW": ["-9.2 to -0.9", "-8.5 to -0.4", "-7.0 to 0.0"], "spread": [6.1, 6.1, 5.3]}}, "at_250_C": {"the inhibitor": "By r²SCAN+rVV10, on Cu(111) the inhibitor doesn't stay, and on SiO₂ it stays. On SiO₂ the inhibitor's own barrier is rough, as its top is no saddle. On SiO₂ heat removes a better-held molecule of the layer in very roughly 10^1 s (C₃H₉OSi* + H* → C₃H₁₀OSi, +2.2 eV), but that uses up the acidic H, and so only thins it. What that leaves can differ from the calculated gap. On SiO₂ one more molecule would still lower the free energy, by about 0.5 eV. On SiO₂ our full layer is denser than most measured trimethylsilyl layers on silica, so a real one may block far less.", "without the inhibitor": "By r²SCAN+rVV10, on Cu(111) the precursor is taken up by reacting (HfCp₂Cl₂ → C₁₀H₉Cl₂Hf* + H*, by C–H scission), at about 10^-1 s⁻¹, or at about 10^4 s⁻¹ if the product of another path (HfCp₂Cl₂ → Hf(C₅H₅)₂Cl* + Cl*), which can fall back, is used up at once. On Cu(111) that holds only if the H that it loses doesn't return, which is unlikely unless it reacts further, as the step is uphill in free energy even with that H gone as H₂. On SiO₂ the precursor is taken up by reacting (O–H* + HfCp₂Cl₂ → O–Hf(C₅H₅)₂Cl* + HCl), at about 10^1 s⁻¹. On SiO₂ that reaction may have an easier way than the one that is given, so the rate may be too low. Its calculated uptake is left undecided between the two by all 3 methods."}}, "run_times": {"about": "Measured hours of all the calculations that this pair draws on, most of which other records share. A card is a GPU.", "programs": ["dft", "dft", "PET-MAD-S 1.6.0", "simple-dftd3 1.7"], "r²SCAN+rVV10": {"core_hours": 1364.73, "card_hours": 0.24}, "rev-vdW-DF2": {"core_hours": 82.68}, "optB88-vdW": {"core_hours": 80.23}, "HSE06-D3(BJ)": {"core_hours": 4.04, "card_hours": 0.26}, "ωB97M-V": {"core_hours": 14.86, "card_hours": 0.56}, "searches, and other runs": {"core_hours": 445.18, "card_hours": 0.24}}}